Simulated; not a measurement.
{"formula": "BaLaCuTeS2", "space_group": "Cmcm", "property": "band gap", "method": {"name": "HSE06, without phonons or spin–orbit coupling, but for the values that name the coupling", "program": "dft", "known_error": "In our tests on 80 compounds of Cu or Ag, HSE06 missed the measured gap by 0.35 eV on average, and was usually too narrow."}, "notes": ["The change that spin–orbit coupling makes to the gap is from HSE06 made self-consistent with it.", "Coordinates of k are in the reciprocal axes of the conventional cell."], "values": {"band_gap_eV": 1.66, "gap_type": "indirect", "valence_top_at": "Γ", "conduction_bottom_at": "zone-boundary point k = (0, 1, 0)", "least_direct_gap_eV": 1.74, "least_direct_gap_at": "zone-boundary point k = (0, 1, 0)", "band_gap_with_spin_orbit_eV": 1.6, "least_direct_gap_with_spin_orbit_eV": 1.66}, "structure": {"cell": {"a": 4.226, "b": 14.329, "c": 11.583}, "sites": [["Ba", "4c", 0, 0.2204, 0.25], ["La", "4a", 0, 0, 0], ["Cu", "4c", 0, 0.5228, 0.25], ["Te", "4c", 0, 0.9098, 0.25], ["S", "8f", 0, 0.3813, 0.587]], "relaxed_in": "r²SCAN+rVV10", "starting_structure": "a calculated one from the Open Quantum Materials Database"}, "ground_state": {"method": "r²SCAN+rVV10", "program": "dft", "energy_above_hull_meV_per_atom": 66, "band_gap_eV": 1.19, "band_gap_with_spin_orbit_eV": 1.15, "magnetic_order": "none"}, "run_times": {"this_property": ["HSE06 single point with band energies (12 atoms, 81 k-points, bands at 3 k-points): 47 s on 16 vCPUs (AMD EPYC).", "HSE06 single point (12 atoms, 12 k-points): 13 s on 16 vCPUs (AMD EPYC).", "HSE06+SOC single point (12 atoms, 12 k-points): 50 s on 16 vCPUs (AMD EPYC).", "Together these used 29 vCPU-minutes."]}}